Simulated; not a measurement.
{"formula": "YNiGe3", "space_group": "Cmmm", "property": "relaxed structure and ground state", "method": {"name": "rev-vdW-DF2", "program": "VASP 6.6.1", "in_general": "The crystal is relaxed with density functional theory in VASP, a plane-wave PAW code, using rev-vdW-DF2, a nonlocal van der Waals functional, with spin. DFT starts from a learned potential's guess (PET-MAD or PET-OMat) where that lies near the starting structure, and from the starting structure too where the guess goes far. A few collinear magnetic orders are tried wherever a moment survives, and the relaxation keeps the starting symmetry unless such an order lowers it. All this is at 0 K, for perfectly ordered crystals, without zero-point energy, spin–orbit coupling or a Hubbard U. VASP gives the energies, forces and stresses, and our own optimiser moves the atoms and the cell, with the stress corrected for the finite cutoff."}, "values": {"volume_Å3_per_atom": 17.93, "density_g_per_cm3": 6.77, "formation_energy_eV_per_atom": -0.608, "band_gap_eV": 0.0, "magnetic_order": "none"}, "structure": {"cell": {"a": 4.084, "b": 21.564, "c": 4.071}, "sites": [["Y", "4i", 0, 0.1693, 0], ["Ni", "4j", 0, 0.3893, 0.5], ["Ge", "4i", 0, 0.4426, 0], ["Ge", "4j", 0, 0.0575, 0.5], ["Ge", "4j", 0, 0.2834, 0.5]], "relaxed_in": "rev-vdW-DF2", "starting_structure": "a calculated one from the Materials Project", "before_relaxation": {"space_group": "Cmmm", "cell": {"a": 4.066, "b": 21.508, "c": 4.088}, "sites": [["Y", "4i", 0, 0.1687, 0], ["Ni", "4j", 0, 0.39, 0.5], ["Ge", "4i", 0, 0.4427, 0], ["Ge", "4j", 0, 0.0573, 0.5], ["Ge", "4j", 0, 0.2839, 0.5]]}}, "notes_on_the_results": {"notes": ["Relaxed YNiGe₃: space group Cmmm, 10 atoms in the primitive cell, 17.93 Å³ per atom, 6.77 g/cm³", "Neighbours: Y has 10 Ge at 3.06 to 3.19 Å and 4 Ni at 3.15 Å. Ni has 5 Ge (1 at 2.28 and 4 at 2.34 Å) and 4 Y at 3.15 Å. Ge1 has 2 Ni at 2.34 Å, 1 Ge at 2.48 Å and 2 Y at 3.16 Å [4 more Ge at 2.88 Å]. Ge2 has 2 Ni at 2.34 Å, 1 Ge at 2.48 Å and 2 Y at 3.15 Å [4 more Ge at 2.88 Å]. Ge3 has 1 Ni at 2.28 Å, 2 Ge at 2.50 Å and 6 Y (4 at 3.06 and 2 at 3.19 Å).", "Formation energy: −0.608 eV per atom, from hcp Y (space group P6_3/mmc), ferromagnetic fcc Ni (space group Fm-3m) and Ge (space group Fd-3m).", "Magnetism: no moments. No lower state came from starting with parallel or opposed spins.", "Band gap (rev-vdW-DF2): none, so it is a metal. Its electrons could fill whole bands, but these overlap the next by at least 1.95 eV. The density of states at the Fermi level, averaged over about 0.1 eV, is 0.27 per eV per atom."]}, "run_times": {"this_calculation": ["VASP, rev-vdW-DF2 single point, 9 runs (10 atoms): from 96 s (30 k-points, spin-polarised, light settings) to 5.1 min (160 k-points, light settings) on 16 vCPUs, summing to 32 min.", "VASP, rev-vdW-DF2 single point, 4 runs (20 atoms, spin-polarised, light settings): from 6.4 min (80 k-points) to 8.7 min (98 k-points) on 32 vCPUs (AMD EPYC), summing to 31 min.", "The learned potential PET-OMat, finite-difference Hessian to precondition DFT's relaxation, 2 runs (10 atoms): 9 to 11 s each on 4 vCPUs (AMD EPYC).", "VASP, rev-vdW-DF2 relaxation, 2 runs (10 atoms): 62 min (100 k-points, 12 steps) and 75 min (240 k-points, 13 steps) on 16 vCPUs (AMD EPYC).", "VASP, rev-vdW-DF2 single point with band energies (10 atoms, 240 k-points, bands at 125 k-points): 6.5 min on 16 vCPUs (AMD EPYC).", "Together these used 63 vCPU-hours."]}}